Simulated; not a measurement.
{"formula": "Rb3Cr(OH)6", "space_group": "R-3c", "property": "lattice thermal conductivity", "of": {"temperature_K": 600}, "method": {"name": "the phonons' Boltzmann equation by relaxation times, with three-phonon and isotope scattering but none by spins, and wave-like tunnelling between branches, on forces from r²SCAN+U", "program": "The DFT code and phono3py 4.13, with our own scripts for the force constants", "known_error": "In our tests near 300 K, some in PBEsol, crystals that were too anharmonic for this method or had imaginary modes came out at 0.3 to 4 times the measured value."}, "notes": ["The crystal is taken as perfectly ordered, and any mixing of its elements on one kind of site, as in a solid solution, would usually lower the conductivity, and greatly if their masses differ widely.", "The forces are those of the antiferromagnetic state that was calculated, at 0 K. Heat that the spins carry is left out, and so is their scattering of phonons. That scattering would lower the lattice's part, above all where the spins are disordered. In our test at 300 K, MnF₂, MnO and MnTe, and NiO and Fe₂O₃ with a U, came out at 0.7 to 1.4 times their measured conductivities, but Cr₂O₃ at 3.4 times.", "Hydrogen's zero-point motion is large, and its effect on the force constants is left out.", "The remaining notes are on the crystal's structure and ground state.", "In our tests on oxides, the gap in r²SCAN with a U missed measured ones by 0.5 eV on average, and was about as often too wide as too narrow.", "r²SCAN+U can choose the wrong magnetic order, or give one to a crystal that really has none."], "caution": "Some of these results are doubtful; see the notes after them.", "values": {"conductivity_W_per_m_K": null}, "structure": {"cell": {"a": 11.123, "c": 11.375}, "sites": [["Rb", "18e", 0.3731, 0, 0.25], ["Cr", "6b", 0, 0, 0], ["O", "36f", 0.0087, 0.1506, 0.3948], ["H", "36f", 0.0552, 0.1447, 0.3255]], "relaxed_in": "r²SCAN+U (U = 1 eV on Cr)", "starting_structure": "a calculated one from the Materials Project"}, "ground_state": {"method": "r²SCAN+U", "program": "dft", "energy_above_hull_meV_per_atom": 0, "magnetic_order": "antiferromagnetic"}, "notes_on_the_results": {"notes": ["The conductivity isn't settled, since the fitted force constants give imaginary phonons, among them one of 28i cm⁻¹ at Γ, moving the atoms mostly perpendicular to c, with 68% of its kinetic energy on Rb, 19% on O and 12% on H, so the crystal may be unstable at 0 K in this method, though the error from the fit or the k-points can be as large in a soft mode.", "With the imaginary modes simply left out, phono3py gives 1.2 W/(m K) at 600 K, as a mean over directions, with principal values from 0.92 to 1.7. That is by relaxation times and tunnelling, and without four-phonon scattering. It may be far off, and counts as no value. In our test in DFT, five real crystals with modes of up to 110i cm⁻¹ came out at 0.3 to 1.9 times their measured conductivities.", "Its harmonic spectrum, by frozen waves, leaves it unsettled whether any mode is imaginary. The lowest came out at 27i cm⁻¹ at Γ.", "The remaining notes are on the crystal's structure and ground state.", "Learned potentials relaxed some other structures of this formula and put them higher, and DFT didn't calculate them, so one may still be lower."]}, "run_times": {"this_property": ["Drawing of randomly displaced supercells: 3 s on 4 vCPUs (AMD EPYC).", "r²SCAN+U single point, 50 runs (spin-polarised): from 13 s (96 atoms, 4 k-points) to 85 s (160 atoms, 2×2×2 k-mesh) on 16 vCPUs (AMD EPYC), summing to 25 min.", "PBEsol+U single point (32 atoms, 3×3×3 k-mesh, spin-polarised): 10 s on 4 vCPUs (AMD EPYC).", "PBEsol+U single point (32 atoms, 5×5×5 k-mesh, spin-polarised): 13 s on 16 vCPUs (AMD EPYC).", "PBEsol+U relaxation (32 atoms, 3×3×3 k-mesh, spin-polarised, 8 steps): 11 s on 16 vCPUs (AMD EPYC).", "PBEsol+U single point with band energies, 2 runs (32 atoms, 5×5×5 k-mesh, spin-polarised): 17 s (bands at 29 k-points) and 23 s (bands at 53 k-points) on 16 vCPUs (AMD EPYC).", "PBEsol+U DFPT permittivity and Born charges with their ground state (32 atoms, 54 k-points, further k-points of its own for the field's response, spin-polarised): 49 s on 16 vCPUs (AMD EPYC).", "phono3py, harmonic phonons, after a fit of force constants to given forces (32 atoms, 225 q-points): 1.7 min on 16 vCPUs (AMD EPYC).", "phono3py, phonon Boltzmann transport by relaxation times with three-phonon scattering, after a fit of force constants to given forces (32 atoms, 225 q-points): 4.9 min on 16 vCPUs (AMD EPYC).", "Together these used 9.0 vCPU-hours."]}}